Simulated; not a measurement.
{"formula": "Ir5CuGa6", "space_group": "P2/m", "property": "Bader charges", "method": {"name": "r²SCAN, with Bader's analysis of the density", "program": "our DFT code", "known_error": "In our tests on over 100 crystals, our DFT code's and VASP's mean charges of an element differed by 0.01 e in the median, and by about 0.3 e at most, in perchlorates, where our DFT code's match a calculation with all the electrons."}, "notes": ["Sites are numbered by element in the order of the structure's list, and are given only where an element's atoms differ by 0.05 e or more.", "A Bader charge is not an oxidation state: in a salt it's usually smaller, and in an alloy it also counts how the atoms share the space.", "Our own script averages the atoms' charges, and gives any maximum of the density on a bond between two like atoms of a non-metal or metalloid to those atoms.", "Electrons between the atoms, as in an electride, count as an atom's unless the density has a maximum there.", "The values leave out spin–orbit coupling."], "structure": {"cell": {"a": 4.43, "b": 5.735, "c": 6.666, "beta": 99.53}, "sites": [["Ir", "1a", 0, 0, 0], ["Ir", "2m", 0.3675, 0, 0.6861], ["Ir", "2n", 0.3074, 0.5, 0.6736], ["Cu", "1b", 0, 0.5, 0], ["Ga", "2j", 0.5, 0.2561, 0], ["Ga", "4o", 0.1669, 0.243, 0.342]], "relaxed_in": "r²SCAN", "starting_structure": "a calculated one from the Alexandria database"}, "values": {"mean_charges_e": {"Ir": -0.94, "Cu": 0.07, "Ga": 0.77}, "charges_of_unlike_sites_e": {"Ir1": -0.94, "Ir2": -0.89, "Ir3": -0.98}, "mean_basin_volumes_Å3": {"Ir": 18.4, "Cu": 11.9, "Ga": 10.5}}, "ground_state": {"method": "r²SCAN", "program": "our DFT code", "energy_above_hull_meV_per_atom": 75, "magnetic_order": "none"}, "run_times": {"this_property": ["Our DFT code, r²SCAN single point with Bader charges (12 atoms, 528 k-points): 28 s on 16 vCPUs (Intel Xeon)."]}}